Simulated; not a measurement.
{"formula": "Ba4SnTe5", "space_group": "I4/mmm", "property": "band gap under pressure", "method": {"name": "r²SCAN+rVV10, from cells of slightly less and more volume with the shape and atoms relaxed, at 0 K", "program": "dft", "known_error": "In our tests of r²SCAN on nine mostly stiff crystals without moments, the gap's dE/d ln V was on average 1.0 eV from the measured one and its dE/dP 7 meV per GPa, though a soft crystal's error per GPa can be many times that."}, "notes": ["The slopes leave out spin–orbit coupling, which can change them.", "The remaining notes are on the crystal's structure and ground state.", "Without spin–orbit coupling, a narrow gap in r²SCAN+rVV10 of a compound of Sb, Te, Hg or Tl can be too wide as well as too narrow.", "With spin–orbit coupling a gap in r²SCAN+rVV10 is usually too narrow, so it needn't be nearer the real one than the gap without."], "caution": "Some of these results are doubtful; see the notes after them.", "values": {"gap_slope_with_pressure_meV_per_GPa": -27.3, "gap_slope_with_log_volume_eV": 0.93, "least_direct_gap_slope_with_log_volume_eV": 0.93, "hydrostatic_bulk_modulus_GPa": 33.9}, "structure": {"cell": {"a": 4.884, "c": 34.498}, "sites": [["Ba", "4e", 0, 0, 0.1985], ["Ba", "4e", 0, 0, 0.4023], ["Sn", "2a", 0, 0, 0], ["Te", "2b", 0, 0, 0.5], ["Te", "4e", 0, 0, 0.0953], ["Te", "4e", 0, 0, 0.3003]], "relaxed_in": "r²SCAN+rVV10", "starting_structure": "a calculated one from the Alexandria database"}, "ground_state": {"method": "r²SCAN+rVV10", "program": "dft", "energy_above_hull_meV_per_atom": 48, "band_gap_eV": 1.18, "band_gap_with_spin_orbit_eV": 1.04, "magnetic_order": "none"}, "notes_on_the_results": {"notes": ["With 2% less and more volume (steps of 0.02 in ln V), and the shape and atoms relaxed, the pressure changes by +0.71 and −0.65 GPa, which is a bulk modulus of 33.9 GPa. Each 1% of volume changes a by 0.33% and c by 0.34%.", "The r²SCAN+rVV10 gap changes by −19 meV when squeezed and by +18 meV when stretched, so dE/d ln V is 0.93 eV and dE/dP is −27.3 meV per GPa.", "The gap stays direct, so the least direct gap has nearly the same slope.", "A slope of under 1 eV in the volume is within the method's error, so even its sign is unsure.", "The remaining notes are on the crystal's structure and ground state.", "Another structure of this formula, one from Alexandria in space group I4, lies 14 meV per atom below the crystal."]}, "run_times": {"this_property": ["r²SCAN+rVV10 relaxation in a fixed cell, 5 runs (10 atoms, 128 k-points): from 8 s (1 step) to 23 s (4 steps) on 16 vCPUs (Intel Xeon), summing to 80 s.", "r²SCAN+rVV10 single point with band energies, 3 runs (10 atoms, 25 k-points, bands at 25 k-points): 19 to 20 s each on 4 vCPUs (Intel Xeon), summing to 58 s.", "Together these used 25 vCPU-minutes."]}}